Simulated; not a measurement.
{"formula": "CsRbAgBi", "space_group": "P2_1/m", "property": "electric field gradients and quadrupole couplings", "method": {"name": "r²SCAN+rVV10", "program": "dft", "known_error": "In our tests on 74 crystals, 83 quadrupole couplings of various elements lay typically 10% from the measured ones, and within 25% four times in five, though small ones can be far off."}, "notes": ["The gradients are for atoms at rest. Vzz is the tensor's principal value of largest size. A coupling is the size of eQVzz/h, for the isotope's tabulated quadrupole moment Q (Stone, IAEA, INDC(NDS)-0833, 2021, and for Bi arXiv:2503.19488). The gradients are calculated with harder PAW data than usual, which can change the gradients at elements other than Bi by about a tenth.", "Spin–orbit coupling is left out, which can move the gradients at and beside Bi. In our tests it moved some heavy elements' by next to nothing, and Bi's in Bi₂Se₃ by over half.", "The remaining notes are on the crystal's structure and ground state.", "The gap in r²SCAN+rVV10 is typically 20 to 30% too narrow, by our tests.", "With spin–orbit coupling a gap in r²SCAN+rVV10 is usually too narrow, so it needn't be nearer the real one than the gap without."], "values": {"sites": {"Cs": {"Vzz_1e21_V_per_m2": -5.86, "asymmetry": 0.02, "isotope": "133Cs", "quadrupole_coupling_size_MHz": 0.486, "highest_NQR_line_MHz": 0.104}, "Rb": {"Vzz_1e21_V_per_m2": 1.46, "asymmetry": 0.25, "isotope": "87Rb", "quadrupole_coupling_size_MHz": 4.72, "highest_NQR_line_MHz": 2.38}, "Ag": {"Vzz_1e21_V_per_m2": -18.7, "asymmetry": 0.04}, "Bi": {"Vzz_1e21_V_per_m2": -24.5, "asymmetry": 0.78, "Vzz_axis": "at 82° to its shortest bond (to Ag)", "isotope": "209Bi", "quadrupole_coupling_size_MHz": 250, "highest_NQR_line_MHz": 39.5}}}, "structure": {"cell": {"a": 6.688, "b": 6.657, "c": 7.573, "beta": 106.71}, "sites": [["Cs", "2e", 0.4543, 0.25, 0.8337], ["Rb", "2e", 0.8114, 0.25, 0.5118], ["Ag", "2a", 0, 0, 0], ["Bi", "2e", 0.2353, 0.25, 0.2729]], "relaxed_in": "r²SCAN+rVV10", "starting_structure": "a calculated one from the Open Quantum Materials Database"}, "ground_state": {"method": "r²SCAN+rVV10", "program": "dft", "energy_above_hull_meV_per_atom": 0, "magnetic_order": "none"}, "notes_on_the_results": {"notes": ["By Löwdin's projections, Bi's p orbital along the axis of Vzz holds 1.50 electrons, and the two across it 1.36 each on average. These counts move charge from anions to cations, so they compare only between sites with like neighbours, and to about 0.03 electron. In our tests an imbalance of under 0.2 electron followed the gradient poorly."]}, "run_times": {"this_property": ["r²SCAN+rVV10 single point with electric field gradients (8 atoms, 120 k-points, 800 eV cutoff): 77 s on 4 vCPUs (Intel Xeon).", "r²SCAN+rVV10 single point (8 atoms, 120 k-points): 47 s on 4 vCPUs (Intel Xeon).", "Together these used 8.3 vCPU-minutes."]}}